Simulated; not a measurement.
{"formula": "RbLi3Np2S6", "space_group": "C2/m", "property": "refractive index and optical absorption", "method": {"name": "r²SCAN+rVV10 by independent particles, moved to HSE06's gap, without excitons, local fields, phonons or spin–orbit coupling", "program": "dft", "known_error": "We have no test on magnets, and in our tests on 54 other crystals with direct gaps over 1.2 eV, it missed the refractive index measured below the gap by 3% on average."}, "notes": ["Spin–orbit coupling, which is left out, splits a partly filled f shell, and may change the gap and this spectrum markedly.", "The onsets share the error of HSE06's gap. We have no test on such magnets, and in our tests on four magnetic dioxides of actinides HSE06 missed the measured gap by 0.3 eV on average.", "The remaining notes are on the crystal's structure and ground state.", "A partly filled 5f shell has several states in r²SCAN, and a calculation can end in one that is up to 0.1 eV per atom above the lowest, with another gap and another ranking of the magnetic orders.", "The ground state's moments on neptunium are the spins alone, without the orbital moments that spin–orbit coupling brings. The real moments on neptunium, and their order, may be quite different, or they may vanish.", "r²SCAN puts the filled 5f levels of neptunium too high and the empty ones too low, so the real gap may be much wider than r²SCAN's.", "With spin–orbit coupling a gap in r²SCAN+rVV10 is usually too narrow, so it needn't be nearer the real one than the gap without.", "r²SCAN+rVV10 can choose the wrong magnetic order, or give one to a crystal that really has none."], "caution": "Some of these results are doubtful; see the notes after them.", "structure": {"cell": {"a": 15.833, "b": 4.015, "c": 9.265, "beta": 97.93}, "sites": [["Rb", "2a", 0, 0, 0], ["Li", "2c", 0, 0, 0.5], ["Li", "4i", 0.3525, 0, 0.2794], ["Np", "4i", 0.3327, 0, 0.6616], ["S", "4i", 0.1618, 0, 0.5489], ["S", "4i", 0.201, 0, 0.1667], ["S", "4i", 0.4951, 0, 0.7118]], "relaxed_in": "r²SCAN+rVV10", "starting_structure": "a calculated one from the Alexandria database"}, "values": {"refractive_index_at_long_wavelengths": 2.25, "electronic_permittivity": 5.07, "refractive_index_at_589_nm": 2.51, "refractive_index_at_589_nm_by_polarisation": {"at 16° from c": 2.25, "at 23° from a": 2.51, "along b": 2.75}, "birefringence_at_long_wavelengths": 0.215, "birefringence_at_589_nm": 0.507, "abbe_number": null, "onset_of_direct_absorption_at_1_per_μm_eV": 2.18, "onset_above_band_gap_eV": 0.12, "onset_of_direct_absorption_at_10_per_μm_eV": 2.64, "direct_absorption_at_589_nm_per_μm": 0, "efficiency_of_an_ideal_solar_cell_0.5_μm_thick_by_direct_absorption_percent": 17.5}, "ground_state": {"method": "r²SCAN+rVV10", "program": "dft", "energy_above_hull_meV_per_atom": 93, "magnetic_order": "antiferromagnetic"}, "notes_on_the_results": {"notes": ["Every transition is moved up by 1.13 eV, which makes the least direct gap 2.17 eV, as in HSE06. The band gap in HSE06 is 2.07 eV, and without phonons nothing is absorbed between the two.", "The transition across r²SCAN+rVV10's least direct gap is weak: its Kane energy 2|p|²/m is 0.05 eV, as a mean over polarisations. That is summed over the 2 transitions within about 0.03 eV of the lowest. No transition at that point up to 3.0 eV higher has a mean Kane energy of 1 eV.", "Some polarisation reaches 1 per μm at 2.17 eV, and at 2.39 eV all of them do, a spread of 0.22 eV. The first polarisation lies along b and the last at 25° from c, 90° apart.", "Up to 9 eV, the mean ε₂, smoothed by 0.1 eV, has peaks of 1.5 at 2.6 eV, 3.8 at 4.4 eV and 4.6 at 6.2 eV.", "The mean index rises by 0.0713 from 656 to 486 nm, for an Abbe number of 21.3, which doesn't count, since the crystal absorbs at or near those wavelengths.", "Sunlight (AM1.5G) offers 13.1 mA/cm² above the band gap of 2.07 eV, of which a film 500 nm thick on a mirror, with no reflection at its front, absorbs 10.8 by direct transitions. With only the radiative loss of a perfect absorber with that gap, a film's efficiency would be 17.5%. That is as uncertain as the absorption near the edge.", "The shift exceeds the gap that it corrects, so the strength of the absorption near the edge is uncertain. Where that absorption is strong, the index is uncertain too, even at long wavelengths. In a magnet one shift for all transitions is crude, and those within an ion's own shell, which colour many such crystals, are missing. With Np, spin–orbit coupling could lower the edge by anything from almost nothing to about 1.2 eV, and no value from this spectrum is corrected for that. If p, d or f levels of Np form a band edge, spin–orbit coupling mixes them, which can brighten a weak or forbidden transition, though not one that parity forbids, and can shrink the spread between polarisations. r²SCAN+rVV10 misplaces the f levels of Np, so the transitions from or to them are unreliable."]}, "run_times": {"this_property": ["HSE06 single point with band energies (24 atoms, 15 k-points, bands at 7 k-points, spin-polarised): 31 min on 16 vCPUs (Intel Xeon).", "HSE06 single point with band energies (24 atoms, 15 k-points, bands at 7 k-points, spin-polarised): 11 min on 32 vCPUs (Intel Xeon).", "PBEsol+U single point, 2 runs (24 atoms, 12 k-points, spin-polarised): 24 s to 1.9 min each on 4 vCPUs (Intel Xeon).", "PBEsol+U search for the lowest filling of the orbitals (24 atoms, 12 k-points, spin-polarised, light settings): 10 min on 4 vCPUs (Intel Xeon).", "r²SCAN+rVV10 single point with independent-particle optics, 2 runs (24 atoms, 80 k-points, spin-polarised): 2.5 min (1 k-point for the optics, 84 empty bands) and 16 min (155 empty bands, k·p interpolation between the k-points) on 16 vCPUs (AMD EPYC).", "Together these used 20 vCPU-hours."]}}